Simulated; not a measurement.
{"material": "P2₁/m MoTe₂(001) on P4₁2₁2 Ti₅Si₄(100)", "family": "joints between two conductors", "design": {"substrate": "Ti5Si4", "film": "MoTe2 P2_1/m", "fit": 1}, "method": "One abrupt interface between two stoichiometric slabs in vacuum, at 0 K, with the film strained to the substrate. Indices are on the axes of each space group's standard setting. Each crystal was relaxed beforehand in r²SCAN+rVV10 in VASP. The learned potential PET-MAD ranked its faces and endings, and with D3 chose the arrangement, and but for magnetic metals and some other magnets set the film's thinning and inner displacements and each slab's far face, which DFT holds as they are. r²SCAN+rVV10 in our DFT code (PAW, 480 eV, dipole correction) relaxed up to 6 Å on each side of the interface, and the same atoms of each slab alone, for up to three pairs of endings. The values are those of the pair with the highest work of separation less the cost of its two cuts, which is the potential's less what the bare slabs gain in DFT.", "check_against_measurements": {"summary": "The works were compared with published values for 30 pairs. The 6 pairs of solid elements, whose values rest on estimated surface energies, were 0.27 J/m² off (root mean square), but the 24 of a metal on a carbide, nitride or boride, mostly measured as liquid drops and then raised by 28% (the median by which the solid metals' calculated surface energies exceed their liquids' measured surface tensions), were 1.3 J/m² too high on average, and their differences hardly beat predicting none (1.15 against 1.26 J/m²). The work functions of 41 faces, nearly all of elements, were 0.31 eV off, and 0.11 eV too low on average. Works between other compounds, and the distance, are unchecked. About a fifth of the library was added after this comparison: most of its magnets, ordered alloys and semimetals, every crystal of over 24 atoms, and those with Pr, Nd or a noble gas.", "properties": {"work of separation": {"bar": "missed, with an error in a change of 1.18 J/m², against a bar of 0.45 and 1.44 for predicting no change", "least_change_taken_as_resolved": "1.45 J/m²"}, "contact potential": {"bar": "missed, with an error in a change of 0.41 eV, against a bar of 0.30 and 0.82 for predicting no change", "least_change_taken_as_resolved": "0.45 eV"}}}, "warnings": ["Only those faces of Ti₅Si₄ that have small cells were tried, so it may have one of lower energy.", "Nothing tests how far the two crystals would react in time, or whether this interface could be grown. Other faces, endings or oxygen contents can give very different values."], "caution": "Some of these results are doubtful; see the notes after them.", "substrate": {"formula": "Ti5Si4", "space_group": "P4_12_12", "lattice_lengths_A": [6.679, 6.679, 12.144], "face": "(100)", "cells_in_the_ending": 1, "outer_planes_before_relaxing": "Ti₂Si, Ti₂Si at 0.4 Å, Ti₃Si at 1.3 Å, Si₂ at 1.7 Å", "on_the_relaxed_bare_face": "each element's outermost atom lies at a depth of 0.0 Å for Si and 0.3 Å for Ti", "bare_work_function_eV": 3.88}, "film": {"formula": "MoTe2", "space_group": "P2_1/m", "lattice_lengths_A": [6.331, 3.497, 14.167], "face": "(001)", "cells_in_the_ending": 1, "outer_planes_before_relaxing": "Te, Te at 0.6 Å, Mo₂ at 2.1 Å", "on_the_relaxed_bare_face": "each element's outermost atom lies at a depth of 0.0 Å for Te and 2.0 Å for Mo", "note": "The lattice lengths are the unstrained crystal's, and the bare levels the strained film's.", "bare_work_function_eV": 4.44}, "fit": "4 cells of MoTe₂(001) on 1 of Ti₅Si₄(100), with [010] along [010], in 81.1 Å² and 120 atoms; the film is strained by −4.1% and −4.5% in the plane and +6.1% along its normal", "values": {"work_of_separation_J_per_m2": 1.36, "shortest_distance_across_A": 2.7, "contact_potential_eV": 0.56}, "standard_errors": {}, "definitions": {"work_of_separation_J_per_m2": "The energy to part the interface into two relaxed slabs, with the film still strained.", "shortest_distance_across_A": "The shortest distance between an atom of the substrate and one of the film.", "contact_potential_eV": "The film's work function less the substrate's, on the bare faces that join."}, "search": ["the learned potential PET-MAD, with D3's dispersion, relaxed 96 placings of 6 pairs of endings, and has a work of separation of 1.65 J/m² for this one", "Ti₅Si₄ ends, before relaxing and in one cell of its face, in Ti₂Si, Ti₂Si at 0.4 Å, Ti₃Si at 1.3 Å, Si₂ at 1.7 Å", "MoTe₂ ends, before relaxing and in one cell of its face, in Te, Te at 0.6 Å, Mo₂ at 2.1 Å"], "other_endings": ["in the same DFT with MoTe₂ ending in another arrangement of the same planes, which ranks 0.00 J/m² behind: contact potential +0.55 eV and work of separation 1.36 J/m², with a bare work function of 4.44 eV for MoTe₂ and Te–Si nearest across (its joined cell's furthest atom, of Te, moved 0.70 Å)", "in the same DFT with Ti₅Si₄ ending in Ti₃Si, Si₂ at 0.4 Å, TiSi₂ at 1.1 Å, Ti₂Si at 1.4 Å, which ranks 0.24 J/m² behind: contact potential +0.65 eV and work of separation 1.12 J/m², with a bare work function of 3.79 eV for Ti₅Si₄ and Te–Si nearest across (its joined cell's furthest atom, of Ti, moved 0.40 Å)", "another pair of endings ties with the first, in this ranking or in the potential's alone, so its values could have come first"], "bonding": "shortest distance across 2.70 Å (Te–Si, the film's atom first); contacts within 1.17 times their covalent radii and 0.7 Å of both atoms' shortest: Te–Si 1.2 per nm² at 2.70 Å, Te–Ti 14.8 per nm² at 2.70–3.11 Å", "structure": {"cell_A": [[6.679, 0.0, 0.0], [0.0, 12.144, 0.0], [0.0, 0.0, 40.32]], "symbols": "Si Ti Ti Ti Si Si Si Si Ti Ti Ti Si Si Ti Ti Ti Ti Si Si Ti Ti Ti Si Si Si Si Ti Ti Ti Si Si Ti Ti Ti Ti Si Si Ti Ti Ti Si Si Si Si Ti Ti Ti Si Si Ti Ti Ti Ti Si Si Ti Ti Ti Si Si Si Si Ti Ti Ti Si Si Ti Ti Ti Ti Si Te Te Mo Mo Te Te Te Te Mo Mo Te Te Te Te Mo Mo Te Te Te Te Mo Mo Te Te Te Te Mo Mo Te Te Te Te Mo Mo Te Te Te Te Mo Mo Te Te Te Te Mo Mo Te Te", "substrate_atoms": 72, "positions_from_the_learned_potential_A": [[1.2, 0.91, 7.33], [0.16, 7.5, 7.32], [3.15, 6.33, 7.76], [5.51, 0.01, 7.51], [2.87, 11.45, 7.62], [0.71, 5.1, 7.78], [4.47, 3.96, 8.28], [6.53, 9.89, 8.22], [2.23, 9.03, 8.45], [0.02, 2.58, 8.8], [3.34, 1.64, 8.57], [4.8, 8.11, 8.65], [1.28, 6.84, 9.42], [4.35, 10.58, 9.52], [1.0, 11.73, 9.72], [5.62, 5.69, 9.78], [2.37, 4.5, 9.65], [5.29, 0.76, 9.94], [1.98, 2.08, 10.58], [3.32, 7.62, 10.62], [0.04, 8.73, 10.69], [4.5, 3.04, 10.81], [0.33, 3.8, 11.04], [2.43, 10.03, 11.0], [5.72, 11.18, 11.59], [3.63, 5.3, 11.66], [1.14, 6.08, 11.88], [3.36, 0.38, 11.95], [6.64, 1.46, 11.98], [5.29, 7.03, 12.06], [2.01, 8.34, 12.67], [5.68, 4.59, 12.95], [2.31, 3.43, 12.96], [4.37, 9.5, 12.99], [1.0, 10.66, 13.0], [4.67, 2.27, 13.28], [1.37, 0.94, 13.93], [0.03, 7.55, 13.97], [3.32, 6.46, 14.01], [5.54, 0.0, 14.12], [3.04, 11.38, 14.31], [0.95, 5.13, 14.35], [4.27, 3.98, 14.92], [6.36, 9.88, 14.96], [2.18, 9.11, 15.16], [6.65, 2.65, 15.28], [3.37, 1.55, 15.32], [4.7, 8.18, 15.36], [1.35, 6.82, 16.02], [4.33, 10.59, 16.29], [1.04, 11.75, 16.26], [5.64, 5.67, 16.3], [2.33, 4.49, 16.34], [5.38, 0.76, 16.63], [1.95, 2.05, 17.25], [3.32, 7.67, 17.32], [0.0, 8.71, 17.27], [4.49, 3.04, 17.37], [0.27, 3.8, 17.69], [2.34, 10.09, 17.71], [5.85, 11.13, 18.23], [3.67, 5.35, 18.29], [1.1, 6.06, 18.54], [3.47, 0.3, 18.45], [6.67, 1.43, 18.72], [5.38, 7.03, 18.68], [1.84, 8.33, 19.19], [5.66, 4.52, 19.7], [2.29, 3.49, 19.37], [4.22, 9.63, 19.49], [0.95, 10.49, 19.86], [4.49, 2.31, 19.74], [0.9, 10.09, 33.0], [2.57, 0.96, 32.49], [2.57, 10.74, 31.0], [0.9, 2.45, 30.82], [0.9, 0.08, 29.33], [2.57, 9.17, 28.81], [2.56, 11.45, 25.52], [0.91, 8.56, 25.07], [0.86, 10.87, 23.46], [2.57, 0.92, 23.4], [2.61, 9.36, 21.92], [0.89, 0.63, 21.28], [0.9, 4.02, 33.0], [2.57, 7.04, 32.49], [2.57, 4.67, 31.0], [0.9, 8.52, 30.82], [0.9, 6.15, 29.33], [2.57, 3.1, 28.81], [2.55, 5.55, 25.75], [0.88, 2.37, 25.12], [0.92, 4.83, 23.75], [2.5, 7.03, 23.45], [2.58, 3.34, 22.18], [0.92, 6.2, 21.34], [4.24, 10.09, 33.0], [5.91, 0.96, 32.49], [5.91, 10.74, 31.0], [4.24, 2.45, 30.82], [4.24, 0.08, 29.33], [5.91, 9.17, 28.81], [5.95, 11.48, 25.57], [4.26, 8.47, 25.05], [4.3, 10.81, 23.58], [5.86, 0.92, 23.41], [5.93, 9.32, 21.77], [4.17, 0.2, 21.37], [4.24, 4.02, 33.0], [5.91, 7.04, 32.49], [5.91, 4.67, 31.0], [4.24, 8.52, 30.82], [4.24, 6.15, 29.33], [5.91, 3.1, 28.81], [5.92, 5.54, 25.71], [4.21, 2.36, 25.14], [4.2, 4.84, 23.79], [6.01, 7.05, 23.43], [5.87, 3.35, 22.23], [4.27, 6.3, 21.53]], "relaxed_positions_A": [[1.2, 0.91, 7.33], [0.16, 7.5, 7.32], [3.15, 6.33, 7.76], [5.51, 0.01, 7.51], [2.87, 11.45, 7.62], [0.71, 5.1, 7.78], [4.47, 3.96, 8.28], [6.53, 9.89, 8.22], [2.23, 9.03, 8.45], [0.02, 2.58, 8.8], [3.34, 1.64, 8.57], [4.8, 8.11, 8.65], [1.28, 6.84, 9.42], [4.35, 10.58, 9.52], [1.0, 11.73, 9.72], [5.62, 5.69, 9.78], [2.37, 4.5, 9.65], [5.29, 0.76, 9.94], [1.98, 2.08, 10.58], [3.32, 7.62, 10.62], [0.04, 8.73, 10.69], [4.5, 3.04, 10.81], [0.33, 3.8, 11.04], [2.43, 10.03, 11.0], [5.72, 11.18, 11.59], [3.63, 5.3, 11.66], [1.14, 6.08, 11.88], [3.36, 0.38, 11.95], [6.64, 1.46, 11.98], [5.29, 7.03, 12.06], [2.01, 8.34, 12.67], [5.68, 4.59, 12.95], [2.31, 3.43, 12.96], [4.37, 9.5, 12.99], [1.0, 10.66, 13.0], [4.67, 2.27, 13.28], [1.37, 0.94, 13.93], [0.03, 7.55, 13.97], [3.32, 6.46, 14.01], [5.54, 0.0, 14.12], [3.04, 11.38, 14.31], [0.95, 5.13, 14.35], [4.27, 3.98, 14.91], [6.36, 9.88, 14.96], [2.18, 9.11, 15.17], [6.64, 2.65, 15.3], [3.38, 1.54, 15.33], [4.7, 8.17, 15.37], [1.35, 6.82, 16.02], [4.32, 10.6, 16.31], [1.04, 11.76, 16.28], [5.66, 5.66, 16.3], [2.33, 4.49, 16.36], [5.38, 0.76, 16.64], [1.96, 2.04, 17.26], [3.31, 7.69, 17.37], [-0.01, 8.72, 17.27], [4.49, 3.05, 17.37], [0.27, 3.78, 17.69], [2.32, 10.09, 17.71], [5.86, 11.12, 18.23], [3.68, 5.35, 18.31], [1.11, 6.04, 18.57], [3.47, 0.28, 18.48], [6.71, 1.41, 18.75], [5.39, 7.0, 18.68], [1.76, 8.36, 19.23], [5.65, 4.52, 19.7], [2.3, 3.51, 19.41], [4.19, 9.62, 19.49], [0.96, 10.56, 19.88], [4.49, 2.3, 19.75], [0.9, 9.77, 33.11], [2.57, 0.64, 32.6], [2.57, 10.42, 31.11], [0.9, 2.12, 30.93], [0.89, -0.25, 29.44], [2.57, 8.84, 28.92], [2.56, 11.49, 25.61], [0.91, 8.63, 25.09], [0.85, 10.95, 23.54], [2.57, 0.97, 23.49], [2.62, 9.41, 21.96], [0.86, 0.67, 21.37], [0.9, 3.7, 33.11], [2.57, 6.71, 32.6], [2.57, 4.35, 31.11], [0.9, 8.19, 30.93], [0.89, 5.82, 29.44], [2.57, 2.77, 28.92], [2.55, 5.57, 25.79], [0.88, 2.45, 25.2], [0.9, 4.87, 23.79], [2.51, 7.07, 23.51], [2.58, 3.37, 22.22], [0.92, 6.24, 21.4], [4.24, 9.77, 33.11], [5.91, 0.64, 32.6], [5.91, 10.42, 31.11], [4.24, 2.12, 30.93], [4.23, -0.25, 29.44], [5.91, 8.84, 28.92], [5.94, 11.52, 25.66], [4.26, 8.52, 25.09], [4.3, 10.88, 23.67], [5.86, 0.98, 23.52], [5.91, 9.37, 21.86], [4.16, 0.25, 21.47], [4.24, 3.7, 33.11], [5.91, 6.71, 32.6], [5.91, 4.35, 31.11], [4.24, 8.19, 30.93], [4.23, 5.82, 29.44], [5.91, 2.77, 28.92], [5.92, 5.58, 25.79], [4.21, 2.44, 25.22], [4.23, 4.88, 23.83], [6.02, 7.06, 23.49], [5.88, 3.39, 22.26], [4.27, 6.32, 21.6]], "largest_force_eV_per_A": 0.045}, "notes_on_the_results": {"warnings": ["MoTe₂ has few states at its Fermi level, which its faces, strain or doping can therefore move, and it's calculated without spin–orbit coupling."]}, "run_times": ["structure search with the learned potential PET-MAD and D3 (120 atoms): 305 s on 16 vCPUs (Intel Xeon).", "r²SCAN+rVV10 relaxation of a slab in our DFT code, 7 runs (48 to 120 atoms): 31 to 602 s each on 16 vCPUs (AMD EPYC, Intel Xeon).", "r²SCAN+rVV10 single point of a slab in our DFT code, 3 runs (120 atoms): 326 to 777 s each on 60 vCPUs (AMD EPYC).", "r²SCAN+rVV10 single point of a slab in our DFT code, 4 runs (48 to 72 atoms): 95 to 222 s each on 16 vCPUs (AMD EPYC)."]}